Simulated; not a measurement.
{"formula": "V2SiO5", "space_group": "Fddd", "property": "Raman spectrum", "method": {"name": "harmonic modes at Γ, from force constants by displacements in r²SCAN+U", "program": "The DFT code, with our own scripts for the modes and their symmetries", "known_error": "In our tests on 11 magnets with a gap, ten of them with a U, half of 62 measured Raman lines were met within 1.2%, and nine in ten within 3.8%."}, "notes": ["Only a few kinds of bond are examined in naming a mode's motion, so it may also stretch others.", "Scattering by magnons is left out.", "The remaining notes are on the crystal's structure and ground state.", "In our tests on oxides, the gap in r²SCAN with a U missed measured ones by 0.5 eV on average, and was about as often too wide as too narrow.", "r²SCAN+U can choose the wrong magnetic order, or give one to a crystal that really has none.", "With a U, an order of the d orbitals can distort a crystal far more than it really does."], "structure": {"origin_choice": 2, "cell": {"a": 7.503, "b": 7.689, "c": 12.447}, "sites": [["V", "16c", 0, 0, 0], ["Si", "8b", 0.125, 0.125, 0.625], ["O", "8a", 0.125, 0.125, 0.125], ["O", "32h", 0.003, 0.0004, 0.3042]], "relaxed_in": "r²SCAN+U (U = 1 eV on V)", "starting_structure": "a calculated one from the Alexandria database"}, "values": {"lines_allowed_by_symmetry": 18, "strongest_line_cm-1": null, "strongest_line_percent_of_area": null, "strongest_line_efficiency_1e-9_per_cm_per_sr": null, "total_efficiency_1e-9_per_cm_per_sr": null, "lines": [{"frequency_cm-1": 103, "symmetry": "B2g", "kinetic_energy_and_motion": "O 97%; turns SiO₄ groups"}, {"frequency_cm-1": 138, "symmetry": "B3g", "kinetic_energy_and_motion": "O 99%; turns SiO₄ groups"}, {"frequency_cm-1": 191, "symmetry": "B1g", "kinetic_energy_and_motion": "O 89%; shifts SiO₄ groups"}, {"frequency_cm-1": 287, "symmetry": "B1g", "kinetic_energy_and_motion": "O 91%; turns SiO₄ groups"}, {"frequency_cm-1": 310, "symmetry": "B3g", "kinetic_energy_and_motion": "O 95%"}, {"frequency_cm-1": 319, "symmetry": "B2g", "kinetic_energy_and_motion": "O 90%"}, {"frequency_cm-1": 333, "symmetry": "Ag", "kinetic_energy_and_motion": "O 100%; bends SiO₄ groups"}, {"frequency_cm-1": 384, "symmetry": "B2g", "kinetic_energy_and_motion": "O 74%, Si 26%"}, {"frequency_cm-1": 399, "symmetry": "B3g", "kinetic_energy_and_motion": "O 60%, Si 40%; shifts SiO₄ groups"}, {"frequency_cm-1": 439, "symmetry": "Ag", "kinetic_energy_and_motion": "O 100%; bends SiO₄ groups"}, {"frequency_cm-1": 517, "symmetry": "B1g", "kinetic_energy_and_motion": "Si 54%, O 46%; bends SiO₄ groups"}, {"frequency_cm-1": 577, "symmetry": "B3g", "kinetic_energy_and_motion": "O 80%, Si 20%; bends SiO₄ groups"}, {"frequency_cm-1": 581, "symmetry": "B1g", "kinetic_energy_and_motion": "O 100%; stretches V–O"}, {"frequency_cm-1": 594, "symmetry": "B2g", "kinetic_energy_and_motion": "O 73%, Si 27%; bends SiO₄ groups"}, {"frequency_cm-1": 918, "symmetry": "B3g", "kinetic_energy_and_motion": "O 66%, Si 34%; stretches Si–O antisymmetrically"}, {"frequency_cm-1": 925, "symmetry": "B2g", "kinetic_energy_and_motion": "O 67%, Si 33%; stretches Si–O antisymmetrically"}, {"frequency_cm-1": 977, "symmetry": "Ag", "kinetic_energy_and_motion": "O 100%; stretches Si–O symmetrically"}, {"frequency_cm-1": 991, "symmetry": "B1g", "kinetic_energy_and_motion": "O 74%, Si 26%; stretches Si–O antisymmetrically"}], "optical_modes_by_where_symmetry_allows_them": {"Raman": "3Ag + 5B1g + 5B2g + 5B3g", "infrared": "7B1u + 7B2u + 7B3u", "neither Raman nor infrared": "6Au"}}, "ground_state": {"method": "r²SCAN+U", "program": "dft", "energy_above_hull_meV_per_atom": 0, "magnetic_order": "antiferromagnetic"}, "notes_on_the_results": {"notes": ["The lines' areas aren't calculated. The DFT code gives a magnet's only in a GGA, and in PBEsol without a U this one has no gap, or almost none.", "A separate calculation of its harmonic spectrum, by frozen waves, found no imaginary mode at its own wavevectors.", "The remaining notes are on the crystal's structure and ground state.", "The crystal's relaxation began in space group I4_1/amd with 16 atoms in the primitive cell, and didn't keep that symmetry."]}, "run_times": {"this_property": ["r²SCAN+U finite-difference Γ-point phonons with their ground state (16 atoms, 75 k-points, spin-polarised): 8.8 min on 16 vCPUs (Intel Xeon).", "PBEsol single point (16 atoms, 75 k-points, spin-polarised): 10 s on 4 vCPUs (Intel Xeon).", "Together these used 2.3 vCPU-hours."]}}